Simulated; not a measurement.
{"formula": "Ag2In2GeSe6", "space_group": "Cc", "property": "relaxed structure and ground state", "method": {"name": "B3LYP", "program": "dft", "in_general": "The crystal is relaxed with density functional theory in a plane-wave PAW code, using B3LYP, a hybrid functional that was fitted to molecules, with a fifth of exact exchange, with spin. DFT starts from a learned potential's guess (PET-MAD or PET-OMat) where that lies near the starting structure, and from the starting structure too where the guess goes far. A few collinear magnetic orders are tried wherever a moment survives, and the relaxation keeps the starting symmetry unless such an order lowers it. All this is at 0 K, for perfectly ordered crystals, without zero-point energy, spin–orbit coupling, a Hubbard U or long-range dispersion forces. Here r²SCAN relaxes each crystal first and searches its magnetic orders. B3LYP then relaxes it again on a coarser k-mesh, and its energy is corrected to the usual mesh by the change that r²SCAN shows between the two. In HSE06, where we tested it, that leaves an error of about 2 meV per atom in an insulator, and up to 20 in a metal. Where both functionals give a crystal no moments and a gap of over 0.15 eV, and r²SCAN shows that the coarser mesh displaces its structure, that is corrected in the same way."}, "values": {"volume_Å3_per_atom": 29.36, "density_g_per_cm3": 5.1, "formation_energy_eV_per_atom": -0.491, "band_gap_eV": 1.75, "least_direct_gap_eV": 1.75, "magnetic_order": "none"}, "structure": {"cell": {"a": 13.222, "b": 7.827, "c": 13.194, "beta": 108.86}, "sites": [["Ag", "4a", 0, 0.094, 0], ["Ag", "4a", 0.1968, 0.2996, 0.6495], ["In", "4a", 0.0111, 0.4107, 0.3023], ["In", "4a", 0.3398, 0.0626, 0.0009], ["Ge", "4a", 0.2683, 0.2271, 0.2466], ["Se", "4a", 0.0058, 0.2618, 0.4822], ["Se", "4a", 0.2004, 0.0174, 0.806], ["Se", "4a", 0.2011, 0.2493, 0.0579], ["Se", "4a", 0.2114, 0.4784, 0.3151], ["Se", "4a", 0.3902, 0.2214, 0.6167], ["Se", "4a", 0.4572, 0.2409, 0.3012]], "relaxed_in": "B3LYP", "starting_structure": "a measured one from the Crystallography Open Database", "before_relaxation": {"space_group": "Cc", "cell": {"a": 12.692, "b": 7.492, "c": 12.644, "beta": 109.5}, "sites": [["Ag", "4a", 0, 0.089, 0], ["Ag", "4a", 0.2027, 0.2947, 0.6597], ["In", "4a", 0.0205, 0.408, 0.3071], ["In", "4a", 0.3399, 0.0632, 0.0055], ["Ge", "4a", 0.2725, 0.2355, 0.2483], ["Se", "4a", 0.0091, 0.2639, 0.4894], ["Se", "4a", 0.1941, 0.0089, 0.8058], ["Se", "4a", 0.1966, 0.2661, 0.0553], ["Se", "4a", 0.2254, 0.4864, 0.3328], ["Se", "4a", 0.3925, 0.23, 0.62], ["Se", "4a", 0.4647, 0.2465, 0.294]]}}, "measured": ["Measured at an unlisted temperature: a = 12.692 Å, b = 7.492 Å, c = 12.644 Å and β = 109.50° (Krykhovets et al., Journal of Alloys and Compounds, 1999; COD 1509808). The relaxed volume is 14.0% larger. In the measured cell, the relaxed fractional coordinates put every atom within 0.20 Å of its measured place."], "notes_on_the_results": {"notes": ["Relaxed Ag₂In₂GeSe₆: space group Cc, 22 atoms in the primitive cell, 29.36 Å³ per atom, 5.10 g/cm³", "Neighbours: Ag1 has 4 Se (2 at 2.80, 1 at 2.81 and 1 at 2.83 Å) [AgSe₄, with angles of 87 to 126°]. Ag2 has 4 Se at 2.75 to 3.01 Å [AgSe₄, with angles of 86 to 121°]. In1 and In2 have 4 Se at 2.64 to 2.68 Å [InSe₄ tetrahedron, angles 91 to 118°]. Ge has 4 Se at 2.35 to 2.39 Å [GeSe₄ tetrahedron, angles 106 to 114°]. Se1 and Se5 have 2 In at 2.66 to 2.67 Å and 2 Ag at 2.78 to 2.83 Å. Se2, Se3, Se4 and Se6 have 1 Ge at 2.35 to 2.39 Å, 1 In at 2.64 to 2.68 Å and 1 Ag at 2.75 to 3.01 Å. The shortest In–Ge distance is 3.88 Å, Ag–Ge 3.93 Å and In–In 3.98 Å.", "Formation energy: −0.491 eV per atom, from fcc Ag (space group Fm-3m), tetragonal In (space group I4/mmm), Ge (space group Fd-3m) and trigonal Se (space group P3_121).", "Magnetism: no moments. No lower state with moments came from a search in r²SCAN, or from a start with high spins in B3LYP.", "r²SCAN had relaxed the crystal to 26.87 Å³ per atom.", "Band gap (B3LYP): 1.75 eV, direct, at Γ. On this structure r²SCAN's gap is 0.96 eV, and direct."]}, "run_times": {"this_calculation": ["The learned potential PET-MAD, first guess at the structure, which DFT may not use (22 atoms): 12 s on 4 vCPUs (Intel Xeon).", "r²SCAN single point, 2 runs (22 atoms): 20 s (15 k-points) and 99 s (18 k-points, spin-polarised) on 4 vCPUs.", "r²SCAN single point, 3 runs (22 atoms): from 33 s (64 k-points) to 59 s (120 k-points) on 16 vCPUs, summing to 2.2 min.", "r²SCAN relaxation (22 atoms, 32 k-points, 5 steps): 29 s on 16 vCPUs (AMD EPYC).", "B3LYP single point (22 atoms, 15 k-points): 67 s on 16 vCPUs (AMD EPYC).", "B3LYP single point, 2 runs (22 atoms): 41 s (24 k-points) and 74 s (15 k-points, spin-polarised) on 32 vCPUs (AMD EPYC).", "B3LYP single point (22 atoms, 15 k-points): 6.9 min on 16 vCPUs (Intel Xeon).", "B3LYP single point (22 atoms, 15 k-points, spin-polarised): 4.9 min on 32 vCPUs (AMD EPYC).", "PBEsol+U single point (22 atoms, 4 k-points, spin-polarised): 32 s on 4 vCPUs (Intel Xeon).", "B3LYP relaxation (22 atoms, 15 k-points, 8 steps): 3.4 min on 16 vCPUs (AMD EPYC).", "r²SCAN single point with band energies, 2 runs (22 atoms, 32 k-points): 27 s (bands at 5 k-points) and 43 s (bands at 77 k-points) on 16 vCPUs.", "Together these used 7.9 vCPU-hours."]}}